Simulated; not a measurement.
{"formula": "Co5FeS8", "space_group": "F-43m", "property": "Bader charges", "method": {"name": "r²SCAN, with Bader's analysis of the density", "program": "our DFT code", "known_error": "In our tests on over 100 crystals, our DFT code's and VASP's mean charges of an element differed by 0.01 e in the median, and by about 0.3 e at most, in perchlorates, where our DFT code's match a calculation with all the electrons."}, "notes": ["A Bader charge is not an oxidation state: in a salt it's usually smaller, and in an alloy it also counts how the atoms share the space.", "Our own script averages the atoms' charges, and gives any maximum of the density on a bond between two like atoms of a non-metal or metalloid to those atoms.", "The remaining notes are on the crystal's structure and ground state.", "r²SCAN's large moments can open a gap in a chalcogenide or pnictide of Fe, Co or Ni that is really a metal, as FeSe is, though a real gap may also be over twice as wide.", "r²SCAN can choose the wrong magnetic order, or give one to a crystal that really has none."], "caution": "The crystal's structure or ground state is in some doubt; see the notes after the results.", "structure": {"cell": {"a": 9.485}, "sites": [["Co", "4a", 0, 0, 0], ["Co", "16e", 0.625, 0.625, 0.625], ["Fe", "4c", 0.25, 0.25, 0.25], ["S", "16e", 0.3877, 0.3877, 0.3877], ["S", "16e", 0.863, 0.863, 0.863]], "relaxed_in": "r²SCAN", "starting_structure": "a calculated one from the Alexandria database"}, "values": {"mean_charges_e": {"Co": 0.82, "Fe": 1.02, "S": -0.64}, "mean_basin_volumes_Å3": {"Co": 9.8, "Fe": 12.7, "S": 18.9}}, "ground_state": {"method": "r²SCAN", "program": "our DFT code", "energy_above_hull_meV_per_atom": 11, "magnetic_order": "ferrimagnetic", "kind_of_order_is_decided_in_this_method": false}, "notes_on_the_results": {"notes": ["The remaining notes are on the crystal's structure and ground state.", "The magnetic order is undecided, since the states that were compared may fill their orbitals differently.", "A distortion to a lower symmetry strains the crystal by up to 0.3% and shifts atoms by up to 0.01 Å, which is averaged out in the structure that is given."]}, "run_times": {"this_property": ["Our DFT code, r²SCAN single point with Bader charges (14 atoms, 432 k-points, spin-polarised): 62 s on 16 vCPUs (AMD EPYC)."]}}